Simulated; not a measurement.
{"title": "On CoCl₂(10-14), one Co atom takes 1 OH in exchange for the surface's halide", "sort": "ligand exchange", "process": "A model of a step in thermal atomic layer etching. Materials and reagents are varied systematically, so this pair needn't be a known or workable etch.", "surface": "CoCl₂(10-14). The reacting atom is one of the top Co atoms, chosen for its low coordination. It starts with 5 Cl as neighbours, of which no Cl is terminal.", "notation": "Each energy is that of its equation's right side less the left, so it's negative where energy is released. What isn't in square brackets is a gas.", "series": [{"series": "On chlorides, heavier halides and chlorinated surfaces, a metal atom takes 1 OH in exchange for the surface's halide", "what_changes": "the surface", "here": "CoCl₂(10-14)"}, {"series": "On the (10-14) face of a dichloride of the CdCl₂ type, a metal atom takes 1 OH in exchange for the surface's halide", "what_changes": "the compound", "here": "CoCl₂"}, {"series": "On CoCl₂(10-14), one Co atom takes 1 of an anionic ligand in exchange for the surface's halide", "what_changes": "the ligand", "here": "OH"}, {"series": "On CoCl₂(10-14), one Co atom takes one OH after another", "what_changes": "their number", "here": 1}], "method": {"slab": "The slab was cut from the crystal, at r²SCAN+rVV10's lattice, as a stoichiometric and nonpolar one whose ending the learned potential PET-MAD chose. Both its sides were relaxed in r²SCAN+rVV10 before its lowest atoms were held. Its ions start in high spin, all parallel. The searches for lower electronic states keep that order, and no Hubbard U is used. For this record DFT relaxed all but the 18 held atoms of the slab's 72 (Co₂₄Cl₄₈), in a periodic cell of 12.70 by 12.70 Å at 67° (1.49 nm²) that is 27.5 Å high.", "dft": "Plane-wave PAW DFT in our DFT code, with a cutoff of 570 eV (around which the plane waves fade out), the Γ point alone, Gaussian smearing of 0.02 eV and a dipole correction. Each gas is one molecule in a box, at the same cutoff. Structures were converged on r²SCAN+rVV10's own forces, to 0.03 eV/Å unless a doubt says otherwise, by our optimiser, in which a learned potential only chooses the next point. Each energy is then a single point with a search for lower electronic states, magnetic ones included. The values in HSE06-D3(BJ), rev-vdW-DF2, RPBE and ωB97M-V are such single points on r²SCAN+rVV10's structures, and not those methods' own minima or saddles. RPBE has no dispersion term, so can put a state that dispersion binds, as it does a large adsorbed molecule, far too high.", "search": "Each changed surface was searched with the potential PET-MAD-S 1.6, learned from r²SCAN without spin, with D3(BJ) added, in 192 to 480 relaxations from random starts, short hot dynamics, ligands placed anew and hops of anions. That potential was shown Mg in place of Co, and Zn for the reacting atom. The lowest forms were then annealed and ranked again by a second learned potential, for further starts. Only forms in which every ligand is whole and bonded to the reacting atom, and no other metal atom has moved by over 1.6 Å, were counted. Those counts include a deeper search, from new starts and with more moves of anions, for the surface without its Co atom and 2 Cl. The vacancy was also searched without the limit on moves, which gained 0.1 eV at most. Molecules' shapes and spins were searched with the learned potential OrbMol-v2. DFT relaxed the lowest one or few of each, and its own lowest is given. A lower form may exist.", "crystal": "The bulk crystal is CoCl₂ in the space group R-3m, relaxed in r²SCAN+rVV10, with a 7×7×7 mesh of k-points. It starts as a ferromagnet, and its largest moment in μB ends at 2.7 in HSE06-D3(BJ), 2.5 in RPBE, 2.5 in rev-vdW-DF2, 2.6 in r²SCAN+rVV10 and 2.7 in ωB97M-V."}, "known_errors": ["This sort missed our check against the temperatures at which chlorosilanes and TiCl₄ begin to etch fluoride powders, which tests only an order. Over 17 cases, the energy of an atom's whole removal from one flat face in r²SCAN+rVV10 put 28 of 38 like pairs (74%) in the measured order, where the mark was 75% and chance gives 50%. Those cases rest on seven slabs, and no other ligand or sort of surface was tested.", "A search with twice the effort and another seed led DFT to a form of one of the changed surfaces over 0.1 eV lower in 11 of 46 repeated cases (by up to 1.33 eV). Those repeats were made without any deeper search. On halides, slabs with 1.5 to 2.1 times the atoms changed 12 cases' energies by 0.076 eV on average (2.1% of their mean size), and by at most 0.22. VASP, on the same structures and where it found the same total moments, changed 26 cases' energies by 0.035 eV on average (1.3% of their mean size), and by at most 0.18. A finer k-mesh changed 24 cases' energies by 0.007 eV on average (0.2% of their mean size), and by at most 0.08.", "With two or more ligands on the atom, one search alone can miss a far lower form. ", "Molecules and crystals passed our check of the changes between like cases, against measured or tabulated enthalpies, which include the vibrations that these energies lack. r²SCAN+rVV10's mean errors, with their shares of the enthalpies' mean size, were 0.17 eV (5%) for 19 sublimations of halides, 0.10 eV (9%) for 13 gaseous dimers and adducts, 0.31 eV (33%) for 9 gas reactions that each exchange two to four F for Cl (half of it from InF₃ alone) and 0.33 eV (35%) for 4 reactions that form gaseous acetylacetonates. In the first two groups its values mostly lie above the enthalpies. On r²SCAN+rVV10's structures the four shares were 4, 8, 50 and 52% in HSE06-D3(BJ); 11, 10, 39 and 46% in rev-vdW-DF2; 43, 42, 41 and 53% in RPBE; 4, 5, 35 and 24% in ωB97M-V.", "Energies are electronic ones, extrapolated to no smearing, with no zero-point, thermal or entropy terms and no spin–orbit coupling. They hold for this slab and coverage, and the slab's size wasn't varied for this case.", "These are differences between minima. No barrier was calculated, nor any decomposition of the ligands, and each gas is the one written molecule, though some would condense or form larger ones."], "values": [{"quantity": "energy to take up the last ligand from its acid", "definition": "[the starting surface] + H₂O → [the surface with 1 OH on its Co atom and 1 Cl fewer] + HCl", "eV": {"r²SCAN+rVV10": 0.34, "HSE06-D3(BJ)": 0.45, "rev-vdW-DF2": 0.43, "RPBE": 0.4, "ωB97M-V": 0.31}, "agreement": "The 4 methods with dispersion agree on the sign, and span 0.14 eV, or 41% of r²SCAN+rVV10's value. RPBE, without dispersion, has the same sign as r²SCAN+rVV10."}, {"quantity": "energy for the atom to leave with its ligands", "definition": "[the surface with 1 OH on its Co atom and 1 Cl fewer] → [the surface without its Co atom and 2 Cl] + CoCl(OH)", "eV": {"r²SCAN+rVV10": 3.31, "HSE06-D3(BJ)": 3.46, "rev-vdW-DF2": 2.42, "RPBE": 1.24, "ωB97M-V": 3.63}, "agreement": "The 4 methods with dispersion agree on the sign, and span 1.21 eV, or 37% of r²SCAN+rVV10's value. RPBE, without dispersion, has the same sign as r²SCAN+rVV10."}, {"quantity": "energy for the atom to leave as its plain halide", "definition": "[the starting surface] → [the surface without its Co atom and 2 Cl] + CoCl₂", "eV": {"r²SCAN+rVV10": 2.85, "HSE06-D3(BJ)": 3.03, "rev-vdW-DF2": 2.12, "RPBE": 0.88, "ωB97M-V": 3.11}, "agreement": "The 4 methods with dispersion agree on the sign, and span 0.99 eV, or 35% of r²SCAN+rVV10's value. RPBE, without dispersion, has the same sign as r²SCAN+rVV10."}, {"quantity": "energy of the whole removal from this site", "definition": "[the starting surface] + H₂O → [the surface without its Co atom and 2 Cl] + CoCl(OH) + HCl", "eV": {"r²SCAN+rVV10": 3.65, "HSE06-D3(BJ)": 3.9, "rev-vdW-DF2": 2.85, "RPBE": 1.64, "ωB97M-V": 3.94}, "agreement": "The 4 methods with dispersion agree on the sign, and span 1.09 eV, or 30% of r²SCAN+rVV10's value. RPBE, without dispersion, has the same sign as r²SCAN+rVV10."}, {"quantity": "energy of the whole removal from the bulk crystal", "definition": "[one Co atom's share of the bulk crystal] + H₂O → CoCl(OH) + HCl", "eV": {"r²SCAN+rVV10": 3.1, "HSE06-D3(BJ)": 3.23, "rev-vdW-DF2": 2.62, "RPBE": 1.54, "ωB97M-V": 3.21}, "agreement": "The 4 methods with dispersion agree on the sign, and span 0.61 eV, or 20% of r²SCAN+rVV10's value. RPBE, without dispersion, has the same sign as r²SCAN+rVV10."}], "notes": ["With 1 OH, 1 OH lies under the surface, and no way there was calculated. So that state's energy isn't that of binding on top.", "HSE06-D3(BJ)'s values are less sure, since the program warned of the starting surface, the surface with 1 OH on its Co atom and 1 Cl fewer and the surface without its Co atom and 2 Cl (dispersion reference change).", "D3's coefficients for Co switch near these structures, by a step of about 0.05 eV for each such atom, so HSE06-D3(BJ)'s values, and any that build on them, are less sure."], "states": {"about": "All of these are r²SCAN+rVV10's, unless a key names another method. An atom's number is its place in the cell, and a bonded neighbour is any atom within about 1.3 times the sum of the covalent radii. Atoms' moments are Hirshfeld's. A slab's gap and edges are those of the whole thin slab at its k-points, surface states and underside included, so they aren't the material's own. Where a molecule has no bound empty level, its LUMO is a state of its box. The dipole is the whole cell's, and is positive where its positive end is on top. Numbers differ from state to state. Positions are those of the reacting atom, its ligands and their bonded neighbours, or of the atoms around a vacancy, with the vacuum along +z.", "each": [{"state": "the starting surface", "formula": "Co₂₄Cl₄₈", "bonded_neighbours_Å": {"Co15": "Cl63 2.32, Cl62 2.32, Cl44 2.35, Cl60 2.49, Cl45 2.49"}, "bonds_that_tie_it_to_the_surface_Å": {"Co15": [2.32, 2.32, 2.35, 2.49, 2.49]}, "bader_charges_e": {"Co15": 1.21}, "moments_muB": {"cell": 72.0, "Co15": 2.64, "sizes on the other Co": "2.62 to 2.64"}, "gap_eV": {"r²SCAN+rVV10": 1.56, "HSE06-D3(BJ)": 3.9}, "band_edges_from_the_vacuum_eV": {"r²SCAN+rVV10": {"highest_filled": -6.66, "lowest_empty": -5.1}, "HSE06-D3(BJ)": {"highest_filled": -7.62, "lowest_empty": -3.72}}, "dipole_e_Å": 0.01, "positions_Å": "Co15 14.56 9.95 13.64; Cl44 14.70 9.74 11.30; Cl45 14.06 7.51 13.74; Cl60 17.00 9.46 13.74; Cl62 15.25 12.11 14.14; Cl63 12.31 10.15 14.15"}, {"state": "the surface with 1 OH on its Co atom and 1 Cl fewer", "formula": "Co₂₄HOCl₄₇", "other_starts_relaxed_by_dft_lie_higher_by_eV": [0.19, 0.21], "bonded_neighbours_Å": {"Co15": "O72 2.03, Cl62 2.32, Cl61 2.32, Cl59 2.49, Cl44 2.50"}, "bonds_that_tie_it_to_the_surface_Å": {"Co15": [2.32, 2.32, 2.49, 2.5]}, "ligands'_bonds_to_metal_atoms_Å": ["OH: O72–Co7 2.10, O72–Co15 2.03, O72–Co24 2.11"], "rise_from_its_starting_place_Å": -0.23, "bader_charges_e": {"Co15": 1.25, "O72": -1.24, "sum over the ligands": -0.65}, "moments_muB": {"cell": 72.0, "Co15": 2.66, "O72": 0.16, "sizes on the other Co": "2.62 to 2.64"}, "gap_eV": {"r²SCAN+rVV10": 1.37, "HSE06-D3(BJ)": 3.81}, "band_edges_from_the_vacuum_eV": {"r²SCAN+rVV10": {"highest_filled": -6.55, "lowest_empty": -5.18}, "HSE06-D3(BJ)": {"highest_filled": -7.62, "lowest_empty": -3.81}}, "dipole_e_Å": -0.06, "positions_Å": "Co7 14.22 7.42 11.32; Co15 14.57 9.94 13.41; Co24 17.02 9.28 11.32; Cl44 14.06 7.51 13.74; Cl59 16.99 9.47 13.74; Cl61 15.20 12.12 13.90; Cl62 12.32 10.20 13.91; O72 14.92 9.39 11.48; H73 14.53 9.99 10.83"}, {"state": "H₂O", "formula": "H₂O", "bonded_neighbours_Å": {"H1": "O2 0.96"}, "bader_charges_e": {"H1": 0.57, "O2": -1.14}}, {"state": "HCl", "formula": "HCl", "bonded_neighbours_Å": {"H1": "Cl2 1.28"}, "bader_charges_e": {"H1": 0.29, "Cl2": -0.29}}, {"state": "the surface without its Co atom and 2 Cl", "formula": "Co₂₃Cl₄₆", "other_starts_relaxed_by_dft_lie_higher_by_eV": [0.93], "bonded_neighbours_Å": {"Cl43": "Co7 2.34, Co23 2.34", "Cl59": "Co10 2.22, Co23 2.44", "Cl60": "Co16 2.22, Co7 2.44", "Co23": "Cl43 2.34, Cl53 2.43, Cl59 2.44, Cl56 2.50, Cl50 2.50, Cl48 2.52", "Co7": "Cl43 2.34, Cl53 2.43, Cl60 2.44, Cl45 2.50, Cl32 2.51, Cl30 2.52", "Co10": "Cl59 2.22, Cl58 2.27, Cl57 2.29, Cl56 2.29", "Co16": "Cl60 2.22, Cl61 2.27, Cl47 2.29, Cl45 2.29"}, "moments_muB": {"cell": 69.0, "sizes on the other Co": "2.60 to 2.64"}, "gap_eV": {"r²SCAN+rVV10": 1.39, "HSE06-D3(BJ)": 3.7}, "dipole_e_Å": 0.09, "positions_Å": "Co7 14.15 7.48 11.44; Co10 18.08 11.65 13.58; Co16 11.62 7.37 13.58; Co23 16.99 9.37 11.44; Cl43 14.69 9.75 11.33; Cl59 17.01 9.72 13.85; Cl60 13.81 7.60 13.85"}, {"state": "CoCl(OH)", "formula": "CoHOCl", "other_starts_relaxed_by_dft_lie_higher_by_eV": [0.0], "bonded_neighbours_Å": {"Co1": "O3 1.73, Cl2 2.06"}, "bader_charges_e": {"Co1": 1.11, "Cl2": -0.57, "O3": -1.15}, "moments_muB": {"molecule": 3.0, "Co1": 2.57, "O3": 0.24, "Cl2": 0.18}, "homo_lumo_gap_eV": {"r²SCAN+rVV10": 1.77, "HSE06-D3(BJ)": 4.32}, "positions_Å": "Co1 7.93 7.83 8.37; Cl2 8.60 9.00 9.94; O3 7.41 7.05 6.92; H4 7.37 7.33 6.01"}, {"state": "CoCl₂", "formula": "CoCl₂", "bonded_neighbours_Å": {"Co1": "Cl2 2.06, Cl3 2.06"}, "bader_charges_e": {"Co1": 1.06, "Cl3": -0.53}, "moments_muB": {"molecule": 3.0, "Co1": 2.58, "Cl2": 0.21, "Cl3": 0.21}}]}, "run_times": ["r²SCAN+rVV10 relaxation in our DFT code, with the learned potential PET-MAD choosing the steps, 8 runs (69 to 73 atoms): 333 to 2,242 s each on 16 vCPUs (AMD EPYC, Intel Xeon).", "r²SCAN+rVV10 single point in our DFT code, with a search for lower electronic states, 8 runs (69 to 73 atoms): 234 to 1,480 s each on 16 vCPUs (AMD EPYC, Intel Xeon Platinum 8375C).", "search for low forms with the learned potential PET-MAD and D3(BJ), 5 runs (69 to 73 atoms): 839 to 1,533 s each on 16 vCPUs (AMD EPYC).", "search for low forms with the learned potential PET-MAD and D3(BJ) (72 atoms): 906 s on 32 vCPUs (Intel Xeon).", "rev-vdW-DF2 single point in our DFT code, with a search for lower electronic states, 4 runs (69 to 73 atoms): 100 to 895 s each on 16 vCPUs (AMD EPYC, Intel Xeon).", "RPBE single point in our DFT code, with a search for lower electronic states, 4 runs (69 to 73 atoms): 73 to 659 s each on 16 vCPUs (AMD EPYC, Intel Xeon Platinum 8375C).", "HSE06-D3(BJ) single point in our DFT code, with a search for lower electronic states, 3 runs (69 to 73 atoms): 38 to 68 s each on one H100.", "ωB97M-V single point in our DFT code, with a search for lower electronic states, 3 runs (69 to 72 atoms): 124 to 126 s each on one H200.", "anneals by molecular dynamics, and relaxations with a learned potential, and not DFT, 3 runs (69 to 73 atoms): 96 to 108 s each on one shared H100.", "ωB97M-V single point in our DFT code, with a search for lower electronic states (73 atoms): 181 s on one H100.", "search for a molecule's low forms with the learned potential OrbMol-v2, 4 runs (2 to 4 atoms): 8 to 28 s each on 8 vCPUs (AMD EPYC).", "r²SCAN+rVV10 relaxation of a molecule in our DFT code, with the learned potential OrbMol-v2 choosing the steps, 5 runs (2 to 4 atoms): 13 to 762 s each on 16 vCPUs (AMD EPYC, Intel Xeon).", "r²SCAN+rVV10 single point of a molecule in our DFT code, with a search for lower electronic states, 5 runs (2 to 4 atoms): 32 to 907 s each on 8 vCPUs (AMD EPYC, AMD EPYC 9755, Intel Xeon).", "rev-vdW-DF2 single point of a molecule in our DFT code, with a search for lower electronic states, 4 runs (2 to 4 atoms): 18 to 231 s each on 8 vCPUs (AMD EPYC, Intel Xeon).", "RPBE single point of a molecule in our DFT code, with a search for lower electronic states, 4 runs (2 to 4 atoms): 9 to 92 s each on 8 vCPUs (AMD EPYC, Intel Xeon).", "HSE06-D3(BJ) single point of a molecule in our DFT code, with a search for lower electronic states, 2 runs (2 to 3 atoms): 17 to 20 s each on 8 vCPUs (AMD EPYC).", "ωB97M-V single point of a molecule in our DFT code, with a search for lower electronic states, 2 runs (2 to 3 atoms): 60 to 66 s each on 8 vCPUs (AMD EPYC).", "HSE06-D3(BJ) single point of a molecule in our DFT code, with a search for lower electronic states (4 atoms): 21 s on one H100.", "ωB97M-V single point of a molecule in our DFT code, with a search for lower electronic states (4 atoms): 77 s on one H100.", "HSE06-D3(BJ) single point of a molecule in our DFT code, with a search for lower electronic states (3 atoms): 17 s on one H200.", "ωB97M-V single point of a molecule in our DFT code, with a search for lower electronic states (3 atoms): 27 s on one H200.", "HSE06-D3(BJ) single point in our DFT code, with a search for lower electronic states (69 atoms): 52 s on one H200.", "r²SCAN+rVV10 single point of the bulk crystal in our DFT code, with a search for lower electronic states (3 atoms): 8 s on 16 vCPUs (AMD EPYC).", "rev-vdW-DF2 single point of the bulk crystal in our DFT code, with a search for lower electronic states (3 atoms): 6 s on 16 vCPUs (AMD EPYC).", "RPBE single point of the bulk crystal in our DFT code, with a search for lower electronic states (3 atoms): 6 s on 16 vCPUs (AMD EPYC).", "HSE06-D3(BJ) single point of the bulk crystal in our DFT code, with a search for lower electronic states (3 atoms): 100 s on 16 vCPUs (AMD EPYC).", "ωB97M-V single point of the bulk crystal in our DFT code, with a search for lower electronic states (3 atoms): 30 s on one H200."]}